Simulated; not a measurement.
{"formula": "Ba3SrS4", "space_group": "P4/mmm", "property": "effective masses", "method": {"name": "r²SCAN+rVV10 without spin–orbit coupling or phonons, as the bare bands' conductivity masses, averaged over each edge's carriers at 300 K", "program": "The DFT code and BoltzTraP2 26.3.1", "known_error": "In our tests against HSE06 with spin–orbit coupling, r²SCAN's mean masses were 8% off for the electrons of 12 semiconductors and 13% off for the holes of nine, which were mostly too light."}, "notes": ["A carrier's mass is the harmonic mean over directions.", "The distance to the next band is the least at one k-point, among the states within 0.1 eV of the edge.", "Spin–orbit coupling splits a degenerate valence top, and can make the holes' density-of-states mass lighter.", "The remaining notes are on the crystal's structure and ground state.", "The gap in r²SCAN+rVV10 is typically 20 to 30% too narrow, by our tests."], "values": {"electron_mass_mₑ": 0.46, "electron_masses_by_direction_mₑ": {"in the ab plane": 0.38, "along c": 0.75}, "electron_density_of_states_mass_mₑ": 0.75, "effective_density_of_conduction_states_at_300_K_per_cm3": 1.6e+19, "conduction_bottom_at": "Γ", "distance_to_the_next_conduction_band_eV": 0.0, "hole_mass_mₑ": 0.92, "hole_masses_by_direction_mₑ": {"in the ab plane": 0.86, "along c": 1.1}, "hole_density_of_states_mass_mₑ": 2.8, "effective_density_of_valence_states_at_300_K_per_cm3": 1.2e+20, "valence_top_at": "Γ", "distance_to_the_next_valence_band_eV": 0.0}, "structure": {"cell": {"a": 4.464, "c": 12.599}, "sites": [["Ba", "1a", 0, 0, 0], ["Ba", "2h", 0.5, 0.5, 0.254], ["Sr", "1b", 0, 0, 0.5], ["S", "1c", 0.5, 0.5, 0], ["S", "1d", 0.5, 0.5, 0.5], ["S", "2g", 0, 0, 0.2575]], "relaxed_in": "r²SCAN+rVV10", "starting_structure": "a calculated one from the Open Quantum Materials Database"}, "ground_state": {"method": "r²SCAN+rVV10", "program": "dft", "energy_above_hull_meV_per_atom": 20, "magnetic_order": "none"}, "notes_on_the_results": {"notes": ["Two bands meet at the valence top, to within 5 meV."]}, "run_times": {"this_property": ["r²SCAN+rVV10 single point with band energies, 2 runs (8 atoms, 36 k-points): 7 s (bands at 1 k-point) and 12 s (bands at 30 k-points) on 4 vCPUs (AMD EPYC).", "r²SCAN+rVV10 single point with band energies, 5 runs (8 atoms, 36 k-points): from 6 s to 16 s (both of those: bands at 320 k-points) on 16 vCPUs (AMD EPYC), summing to 51 s.", "BoltzTraP2, band interpolation and Boltzmann transport (8 atoms, 11 bands, 649 irreducible k-points): 14 s on 4 vCPUs (AMD EPYC).", "Together these used 16 vCPU-minutes."]}}